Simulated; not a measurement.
{"material": "ScSe on O-terminated diamond(001)", "family": "contacts to diamond", "design": {"semiconductor": "diamond", "face": "(001)", "contact": "ScSe", "termination": "O"}, "name": "ScSe on O-terminated diamond(001)", "semiconductor": "diamond", "semiconductor_face": "(001)", "contact": "ScSe", "contact_structure": "relaxed from COD 1537916", "contact_space_group": "Fm-3m", "spin": "none, so any magnetic order is left out", "terminating_element": "O", "segregated_element": null, "method": "Periodic cells of alternating semiconductor and contact, each with two interfaces and its own orientation of the contact, which takes the strain. The learned potential PET-MAD chose each cell's endings and arrangement. Our DFT code then relaxed all but the semiconductor's middle in r²SCAN (PAW, 480 eV). A barrier joins r²SCAN's Fermi level to the bulk's HSE06 band edges through the electrostatic potential in that middle, with spin–orbit coupling in the valence edge. It and the interface energy are means of the cell's two interfaces. The interface energy is against the bulk semiconductor and the strained contact, whose strain energy is the learned potential's, at the chemical potentials given, which are in the middle of any range that is left free, and against the pure element for any added atoms. That with no reservoir has each cell at the potentials that favour it least, of those that the two crystals allow. A relaxation has settled once its forces are under 0.12 eV/Å and the next step promises under 0.03 eV, or once they are under 0.35 eV/Å and two steps have gained under 0.03 eV.", "check_against_measurements": {"summary": "This method failed its comparison with measurements on such contacts. Against published hole barriers of 38 contacts on bare or terminated diamond, it was 0.62 eV off (root mean square), and 0.31 eV too high on average. The difference between two contacts or terminations was 0.66 eV off, which ties with the 0.67 eV of predicting none. Compounds and interface energies are unchecked. That comparison came before terminated faces were made to keep their order, and a rerun of most of those cases was no better. The calculated gap is 5.30 eV, against a measured 5.47 (as quoted by Baumann and Nemanich, Journal of Applied Physics 83, 2072, 1998). So these values are this method's, and aren't known to be a real contact's.", "properties": {}}, "notes": ["with one cell, the barrier is that of the arrangement found, and another search could give a different one", "the interface energy includes the added atoms' binding, against their own gas or crystal, so it can be negative", "every interface is clean and at 0 K; the search lets the outer 3 to 4 Å of each crystal mix, which for a reactive metal can take up most or all of the contact, as that may be only 11 Å thick", "the search is short and can miss the lowest arrangement, and the barriers have no image lowering or band bending", "the k-mesh is shifted to leave out the zone's centre, so states at a band's very edge aren't sampled; a negative barrier means that the Fermi level lies in the band, and its size is rough", "VASP supplied the band edges' small steps from the k-mesh to the true extrema, and the spin–orbit shift", "each face has one terminating atom for each of its outer atoms, and the search favoured arrangements that keep that layer on it under the contact"], "electron_barrier_eV": 2.89, "hole_barrier_eV": 2.4, "hse06_band_gap_eV": 5.3, "interface_energy_J_per_m2": -5.04, "interface_energy_with_no_reservoir_J_per_m2": -5.04, "values_are": "means over the cells", "cells_without_a_result": 0, "barrier_standard_error_eV": 0.52, "barrier_standard_error_is": "from the 0.52 eV by which such a contact's cells usually scatter", "chemical_potentials_against_the_elements_eV": {"C": 0.0, "Sc": -1.82, "Se": -1.82}, "cells": [{"contact_face": "(100)", "contact_strains_percent": [-2.2, -2.2], "area_angstrom2": 57.1, "formula": "C153O18Sc24Se24", "electron_barrier_eV": 2.89, "hole_barrier_eV": 2.4, "interface_energy_J_per_m2": -5.04, "k_mesh": [4, 4, 1], "largest_force_eV_per_angstrom": 0.343, "relaxation_settled": true, "thickest_mixed_layer_angstrom": 0.0, "contact_atoms": 48, "contact_atoms_over_3.6_angstrom_from_the_semiconductors": 40, "structure_from_the_learned_potential": {"lattice_angstrom": [[7.553, 0.0, 0.0], [0.0, 7.553, 0.0], [1.887, -1.828, 36.624]], "species": ["Se", "Se", "Se", "Se", "Sc", "Sc", "Sc", "Sc", "Se", "Se", "Se", "Se", "Sc", "Sc", "Sc", "Sc", "O", "O", "O", "O", "O", "O", "O", "O", "O", "C", "C", "C", "C", "C", "C", "C", "C", "C", "C", "C", "C", "C", "C", "C", "C", "C", "C", "C", "C", "C", "C", "C", "C", "C", "C", "C", "C", "C", "C", "C", "C", "C", "C", "C", "C", "C", "C", "C", "C", "C", "C", "C", "C", "C", "C", "C", "C", "C", "C", "C", "C", "C", "C", "C", "C", "C", "C", "C", "C", "C", "C", "C", "C", "C", "C", "C", "C", "C", "C", "C", "C", "C", "C", "C", "C", "C", "C", "C", "C", "C", "C", "C", "C", "C", "C", "C", "C", "C", "C", "C", "C", "C", "C", "C", "C", "C", "C", "C", "C", "C", "C", "C", "C", "C", "C", "C", "C", "C", "C", "C", "C", "C", "C", "C", "C", "C", "C", "C", "C", "C", "C", "C", "C", "C", "C", "C", "C", "C", "C", "C", "C", "C", "C", "C", "C", "C", "C", "C", "C", "C", "C", "C", "C", "C", "C", "C", "C", "C", "C", "C", "C", "C", "O", "O", "O", "O", "O", "O", "O", "O", "O", "Sc", "Sc", "Sc", "Sc", "Se", "Se", "Se", "Se", "Sc", "Sc", "Sc", "Sc", "Se", "Se", "Se", "Se", "Sc", "Sc", "Sc", "Sc", "Se", "Se", "Se", "Se", "Sc", "Sc", "Sc", "Sc", "Se", "Se", "Se", "Se"], "cartesian_positions_angstrom": [[5.564, 1.784, -14.299], [1.846, 1.834, -14.237], [1.849, 5.49, -14.221], [5.568, 5.487, -14.197], [7.494, 7.434, -14.03], [3.676, 7.435, -13.693], [7.492, 3.634, -13.276], [3.757, 3.612, -13.192], [7.466, 7.55, -11.404], [5.703, 3.342, -11.341], [1.815, 3.79, -11.227], [3.416, 7.548, -11.072], [1.462, 1.575, -9.642], [5.564, 0.846, -9.593], [1.294, 6.044, -9.579], [4.111, 3.923, -9.387], [7.233, 0.017, -8.548], [2.773, 2.512, -8.461], [2.679, 5.093, -8.439], [5.206, 2.474, -8.337], [5.194, 5.057, -8.287], [0.198, 5.004, -8.287], [0.287, 2.525, -8.29], [1.997, 0.019, -8.218], [4.647, 7.523, -8.158], [6.991, 7.548, -7.168], [3.054, 2.502, -7.102], [3.017, 5.07, -7.094], [7.547, 5.033, -7.082], [0.012, 2.514, -7.085], [2.52, 0.007, -7.078], [4.683, 5.058, -7.028], [4.696, 2.49, -7.037], [5.339, 7.542, -6.988], [7.462, 1.25, -6.297], [7.459, 6.3, -6.304], [7.517, 3.773, -6.282], [2.623, 1.252, -6.28], [2.638, 3.783, -6.282], [2.606, 6.308, -6.271], [4.972, 3.773, -6.2], [5.045, 1.255, -6.174], [5.031, 6.294, -6.163], [1.268, 1.26, -5.412], [1.25, 6.305, -5.41], [1.301, 3.779, -5.407], [6.273, 3.776, -5.35], [6.289, 1.301, -5.304], [6.281, 6.251, -5.307], [3.803, 1.222, -5.298], [3.791, 6.338, -5.288], [3.783, 3.777, -5.271], [1.26, 7.56, -4.494], [1.259, 2.52, -4.494], [1.261, 5.041, -4.493], [6.296, -0.001, -4.439], [6.294, 5.022, -4.436], [6.298, 2.533, -4.437], [3.776, 2.511, -4.422], [3.777, 5.044, -4.419], [3.77, 0.004, -4.41], [0.0, 0.0, -3.561], [0.0, 2.518, -3.561], [0.0, 5.036, -3.561], [2.518, 0.0, -3.561], [2.518, 2.518, -3.561], [2.518, 5.036, -3.561], [5.036, 0.0, -3.561], [5.036, 2.518, -3.561], [5.036, 5.036, -3.561], [0.0, 1.259, -2.67], [0.0, 3.777, -2.67], [0.0, 6.294, -2.67], [2.518, 1.259, -2.67], [2.518, 3.777, -2.67], [2.518, 6.294, -2.67], [5.036, 1.259, -2.67], [5.036, 3.777, -2.67], [5.036, 6.294, -2.67], [1.259, 6.294, -1.78], [1.259, 1.259, -1.78], [1.259, 3.777, -1.78], [3.777, 6.294, -1.78], [3.777, 1.259, -1.78], [3.777, 3.777, -1.78], [6.294, 6.294, -1.78], [6.294, 1.259, -1.78], [6.294, 3.777, -1.78], [1.259, 7.553, -0.89], [1.259, 2.518, -0.89], [1.259, 5.036, -0.89], [3.777, 7.553, -0.89], [3.777, 2.518, -0.89], [3.777, 5.036, -0.89], [6.294, 7.553, -0.89], [6.294, 2.518, -0.89], [6.294, 5.036, -0.89], [2.518, 5.036, 0.0], [2.518, 0.0, 0.0], [2.518, 2.518, 0.0], [5.036, 5.036, 0.0], [5.036, 0.0, 0.0], [5.036, 2.518, 0.0], [7.553, 5.036, 0.0], [7.553, 0.0, 0.0], [7.553, 2.518, 0.0], [2.518, 6.294, 0.89], [2.518, 1.259, 0.89], [2.518, 3.777, 0.89], [5.036, 6.294, 0.89], [5.036, 1.259, 0.89], [5.036, 3.777, 0.89], [7.553, 6.294, 0.89], [7.553, 1.259, 0.89], [7.553, 3.777, 0.89], [3.777, 3.777, 1.78], [3.777, 6.294, 1.78], [3.777, 1.259, 1.78], [6.294, 3.777, 1.78], [6.294, 6.294, 1.78], [6.294, 1.259, 1.78], [1.259, 3.777, 1.78], [1.259, 6.294, 1.78], [1.259, 1.259, 1.78], [3.777, 5.036, 2.67], [3.777, 7.553, 2.67], [3.777, 2.518, 2.67], [6.294, 5.036, 2.67], [6.294, 7.553, 2.67], [6.294, 2.518, 2.67], [1.259, 5.036, 2.67], [1.259, 7.553, 2.67], [1.259, 2.518, 2.67], [5.036, 2.518, 3.561], [5.036, 5.036, 3.561], [5.036, 0.0, 3.561], [7.553, 2.518, 3.561], [7.553, 5.036, 3.561], [7.553, 0.0, 3.561], [2.518, 2.518, 3.561], [2.518, 5.036, 3.561], [2.518, 0.0, 3.561], [0.004, 3.785, 4.42], [5.049, 3.783, 4.42], [2.507, 3.782, 4.42], [2.532, 6.289, 4.453], [5.022, 6.29, 4.455], [0.002, 6.289, 4.461], [5.034, 1.256, 4.469], [2.517, 1.257, 4.47], [-0.007, 1.254, 4.475], [3.778, 3.775, 5.254], [6.342, 3.8, 5.3], [1.213, 3.796, 5.305], [6.252, 6.28, 5.333], [1.309, 6.27, 5.339], [6.291, 1.257, 5.38], [3.774, 6.263, 5.382], [3.773, 1.295, 5.371], [1.256, 1.259, 5.378], [3.776, 2.608, 6.215], [6.288, 2.583, 6.226], [3.779, 4.935, 6.235], [1.249, 2.573, 6.231], [6.298, 5.037, 6.245], [1.259, 5.024, 6.258], [6.302, 7.504, 6.286], [1.256, 7.502, 6.284], [3.768, 0.02, 6.296], [7.534, 2.562, 7.03], [2.498, 2.932, 7.038], [5.058, 4.606, 7.054], [2.512, 4.57, 7.063], [5.046, 2.944, 7.055], [5.033, 7.541, 7.084], [2.512, 7.514, 7.109], [0.003, 5.436, 7.11], [0.012, 7.116, 7.122], [7.506, 2.513, 8.253], [5.002, 7.525, 8.315], [5.038, 2.482, 8.324], [2.485, 2.458, 8.346], [2.519, 7.413, 8.353], [5.04, 4.97, 8.385], [2.583, 4.888, 8.396], [7.552, 5.1, 8.466], [0.04, 7.49, 8.483], [3.9, 3.556, 9.408], [6.076, 6.282, 9.461], [1.501, 5.952, 9.598], [1.149, 1.637, 9.615], [3.58, 1.588, 11.18], [3.9, 5.676, 11.202], [0.726, 3.76, 11.327], [0.051, 7.449, 11.397], [3.135, 3.631, 12.816], [3.706, 7.481, 13.268], [7.474, 3.704, 13.944], [7.414, 7.462, 14.071], [5.495, 1.84, 14.16], [5.517, 5.572, 14.231], [1.86, 5.608, 14.284], [1.829, 1.767, 14.315], [1.829, 1.82, 17.087], [1.826, 5.588, 17.063], [5.565, 1.82, 16.989], [5.573, 5.59, 17.038], [7.474, 3.704, 16.831], [7.474, 7.481, 16.862], [3.694, 3.707, 16.899], [3.695, 7.478, 16.877], [7.472, 7.486, 19.56], [7.473, 3.696, 19.569], [3.707, 7.499, 19.579], [3.708, 3.69, 19.592], [5.595, 1.819, 19.704], [5.587, 5.592, 19.794], [1.804, 1.818, 19.797], [1.814, 5.592, 19.783]]}, "structure_relaxed_in_r2scan": {"lattice_angstrom": [[7.553, 0.0, 0.0], [0.0, 7.553, 0.0], [1.871, -1.903, 36.536]], "species": ["Se", "Se", "Se", "Se", "Sc", "Sc", "Sc", "Sc", "Se", "Se", "Se", "Se", "Sc", "Sc", "Sc", "Sc", "O", "O", "O", "O", "O", "O", "O", "O", "O", "C", "C", "C", "C", "C", "C", "C", "C", "C", "C", "C", "C", "C", "C", "C", "C", "C", "C", "C", "C", "C", "C", "C", "C", "C", "C", "C", "C", "C", "C", "C", "C", "C", "C", "C", "C", "C", "C", "C", "C", "C", "C", "C", "C", "C", "C", "C", "C", "C", "C", "C", "C", "C", "C", "C", "C", "C", "C", "C", "C", "C", "C", "C", "C", "C", "C", "C", "C", "C", "C", "C", "C", "C", "C", "C", "C", "C", "C", "C", "C", "C", "C", "C", "C", "C", "C", "C", "C", "C", "C", "C", "C", "C", "C", "C", "C", "C", "C", "C", "C", "C", "C", "C", "C", "C", "C", "C", "C", "C", "C", "C", "C", "C", "C", "C", "C", "C", "C", "C", "C", "C", "C", "C", "C", "C", "C", "C", "C", "C", "C", "C", "C", "C", "C", "C", "C", "C", "C", "C", "C", "C", "C", "C", "C", "C", "C", "C", "C", "C", "C", "C", "C", "C", "O", "O", "O", "O", "O", "O", "O", "O", "O", "Sc", "Sc", "Sc", "Sc", "Se", "Se", "Se", "Se", "Sc", "Sc", "Sc", "Sc", "Se", "Se", "Se", "Se", "Sc", "Sc", "Sc", "Sc", "Se", "Se", "Se", "Se", "Sc", "Sc", "Sc", "Sc", "Se", "Se", "Se", "Se"], "cartesian_positions_angstrom": [[5.598, 1.824, -14.28], [1.861, 1.874, -14.19], [1.866, 5.53, -14.188], [5.594, 5.525, -14.181], [7.514, 7.474, -14.016], [3.705, 7.48, -13.689], [7.491, 3.679, -13.292], [3.787, 3.648, -13.222], [7.462, 7.587, -11.393], [5.71, 3.387, -11.322], [1.832, 3.851, -11.215], [3.448, 7.597, -11.071], [1.414, 1.649, -9.658], [5.582, 0.898, -9.612], [1.208, 6.074, -9.522], [4.064, 3.929, -9.418], [7.23, -0.019, -8.525], [2.74, 2.533, -8.44], [2.651, 5.117, -8.421], [5.164, 2.493, -8.33], [5.15, 5.059, -8.3], [0.114, 4.984, -8.315], [0.215, 2.482, -8.345], [2.017, 0.039, -8.221], [4.668, 7.537, -8.169], [7.016, 7.538, -7.152], [3.012, 2.51, -7.099], [2.985, 5.073, -7.092], [7.53, 5.023, -7.076], [-0.011, 2.505, -7.097], [2.497, 0.01, -7.068], [4.681, 5.058, -7.046], [4.686, 2.499, -7.038], [5.334, 7.542, -6.994], [7.471, 1.255, -6.302], [7.478, 6.29, -6.293], [7.526, 3.764, -6.3], [2.595, 1.259, -6.272], [2.617, 3.787, -6.282], [2.589, 6.303, -6.262], [4.975, 3.779, -6.205], [5.037, 1.259, -6.178], [5.034, 6.288, -6.168], [1.248, 1.252, -5.409], [1.254, 6.31, -5.397], [1.29, 3.771, -5.415], [6.279, 3.771, -5.365], [6.286, 1.293, -5.312], [6.287, 6.257, -5.307], [3.789, 1.223, -5.3], [3.787, 6.342, -5.295], [3.775, 3.776, -5.279], [1.264, 7.562, -4.486], [1.259, 2.514, -4.494], [1.258, 5.034, -4.498], [6.295, 0.001, -4.439], [6.295, 5.023, -4.447], [6.296, 2.525, -4.446], [3.774, 2.511, -4.427], [3.775, 5.045, -4.43], [3.774, 0.004, -4.413], [0.0, 0.0, -3.561], [0.0, 2.518, -3.561], [0.0, 5.036, -3.561], [2.518, 0.0, -3.561], [2.518, 2.518, -3.561], [2.518, 5.036, -3.561], [5.036, 0.0, -3.561], [5.036, 2.518, -3.561], [5.036, 5.036, -3.561], [0.0, 1.259, -2.67], [0.0, 3.777, -2.67], [0.0, 6.294, -2.67], [2.518, 1.259, -2.67], [2.518, 3.777, -2.67], [2.518, 6.294, -2.67], [5.036, 1.259, -2.67], [5.036, 3.777, -2.67], [5.036, 6.294, -2.67], [1.259, 6.294, -1.78], [1.259, 1.259, -1.78], [1.259, 3.777, -1.78], [3.777, 6.294, -1.78], [3.777, 1.259, -1.78], [3.777, 3.777, -1.78], [6.294, 6.294, -1.78], [6.294, 1.259, -1.78], [6.294, 3.777, -1.78], [1.259, 7.553, -0.89], [1.259, 2.518, -0.89], [1.259, 5.036, -0.89], [3.777, 7.553, -0.89], [3.777, 2.518, -0.89], [3.777, 5.036, -0.89], [6.294, 7.553, -0.89], [6.294, 2.518, -0.89], [6.294, 5.036, -0.89], [2.518, 5.036, 0.0], [2.518, 0.0, 0.0], [2.518, 2.518, 0.0], [5.036, 5.036, 0.0], [5.036, 0.0, 0.0], [5.036, 2.518, 0.0], [7.553, 5.036, 0.0], [7.553, 0.0, 0.0], [7.553, 2.518, 0.0], [2.518, 6.294, 0.89], [2.518, 1.259, 0.89], [2.518, 3.777, 0.89], [5.036, 6.294, 0.89], [5.036, 1.259, 0.89], [5.036, 3.777, 0.89], [7.553, 6.294, 0.89], [7.553, 1.259, 0.89], [7.553, 3.777, 0.89], [3.777, 3.777, 1.78], [3.777, 6.294, 1.78], [3.777, 1.259, 1.78], [6.294, 3.777, 1.78], [6.294, 6.294, 1.78], [6.294, 1.259, 1.78], [1.259, 3.777, 1.78], [1.259, 6.294, 1.78], [1.259, 1.259, 1.78], [3.777, 5.036, 2.67], [3.777, 7.553, 2.67], [3.777, 2.518, 2.67], [6.294, 5.036, 2.67], [6.294, 7.553, 2.67], [6.294, 2.518, 2.67], [1.259, 5.036, 2.67], [1.259, 7.553, 2.67], [1.259, 2.518, 2.67], [5.036, 2.518, 3.561], [5.036, 5.036, 3.561], [5.036, 0.0, 3.561], [7.553, 2.518, 3.561], [7.553, 5.036, 3.561], [7.553, 0.0, 3.561], [2.518, 2.518, 3.561], [2.518, 5.036, 3.561], [2.518, 0.0, 3.561], [-0.001, 3.782, 4.417], [5.042, 3.783, 4.422], [2.507, 3.784, 4.423], [2.525, 6.292, 4.461], [5.025, 6.292, 4.461], [-0.002, 6.286, 4.455], [5.034, 1.255, 4.478], [2.514, 1.254, 4.481], [-0.002, 1.26, 4.476], [3.777, 3.777, 5.262], [6.337, 3.796, 5.298], [1.215, 3.798, 5.304], [6.259, 6.273, 5.334], [1.293, 6.276, 5.336], [6.295, 1.251, 5.379], [3.774, 6.268, 5.389], [3.772, 1.284, 5.39], [1.25, 1.252, 5.388], [3.775, 2.596, 6.215], [6.298, 2.575, 6.214], [3.781, 4.947, 6.233], [1.252, 2.573, 6.222], [6.302, 5.025, 6.246], [1.264, 5.031, 6.254], [6.281, 7.497, 6.278], [1.265, 7.496, 6.291], [3.745, 0.013, 6.317], [7.545, 2.539, 7.024], [2.503, 2.919, 7.031], [5.056, 4.607, 7.052], [2.524, 4.581, 7.056], [5.055, 2.92, 7.049], [5.013, 7.535, 7.076], [2.494, 7.523, 7.131], [0.01, 5.416, 7.11], [-0.0, 7.131, 7.11], [7.527, 2.407, 8.244], [4.988, 7.491, 8.32], [5.06, 2.484, 8.312], [2.513, 2.479, 8.33], [2.453, 7.41, 8.444], [5.058, 4.951, 8.376], [2.604, 4.874, 8.381], [7.571, 5.078, 8.445], [-0.0, 7.47, 8.461], [3.908, 3.536, 9.424], [6.079, 6.288, 9.454], [1.553, 5.985, 9.583], [1.218, 1.535, 9.553], [3.642, 1.547, 11.162], [3.935, 5.615, 11.201], [0.76, 3.683, 11.33], [0.075, 7.411, 11.399], [3.121, 3.569, 12.82], [3.751, 7.445, 13.258], [7.511, 3.668, 13.902], [7.436, 7.414, 14.04], [5.519, 1.808, 14.145], [5.543, 5.527, 14.235], [1.892, 5.583, 14.271], [1.85, 1.705, 14.301], [1.835, 1.78, 17.032], [1.82, 5.554, 17.037], [5.59, 1.791, 16.924], [5.608, 5.545, 16.993], [7.493, 3.659, 16.786], [7.48, 7.451, 16.825], [3.709, 3.672, 16.891], [3.717, 7.441, 16.878], [7.493, 7.424, 19.531], [7.492, 3.687, 19.54], [3.707, 7.448, 19.593], [3.712, 3.665, 19.595], [5.607, 1.779, 19.66], [5.594, 5.556, 19.772], [1.814, 1.781, 19.76], [1.834, 5.553, 19.746]]}}], "run_times": ["structure search with the learned potential PET-MAD, 2 runs (129 to 219 atoms): 1,335 to 1,365 s each on 16 vCPUs (AMD EPYC, Intel Xeon).", "r²SCAN relaxation in our DFT code (219 atoms): 317 s on 16 vCPUs (AMD EPYC).", "r²SCAN single point in our DFT code (219 atoms): 410 s on 16 vCPUs (AMD EPYC)."]}